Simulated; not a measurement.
{"material": "Al0.67Sc0.33N with As on 8.33% of the anion sites, stress-free", "wanted": "its permittivity, stiffness and piezoelectric constants", "series": ["Wurtzites with 4 As on anion sites, in a cell of 48 formula units, stress-free: the host changes", "Al0.67Sc0.33N with n As on anion sites, in a cell of 48 formula units, stress-free: the number n changes"], "method": "Plane-wave PAW DFT in our DFT code, at 0 K, in a neutral periodic cell of 48 formula units, Al32Sc16N44As4, with a smooth cutoff centred at 570 eV (510 in HSE06). Structures were searched with the learned potential PET-MAD, and relaxed on the forces of r²SCAN+rVV10. The cations are in one fixed quasi-random arrangement. Vacancies and guest anions are on the lowest sites that a search of the stress-free phase found. The cell's a and c are relaxed, and it keeps its hexagonal shape. Values in r²SCAN, PBEsol, LDA and HSE06 are each relaxed again in that functional, on its own lattice. Gaps are between the last filled and the first empty level on four k-points that include Γ, after a search for lower electronic states. Optical permittivities and Born charges are by perturbation theory, on k-points that our DFT code refines. The ions' harmonic response, the stiffness and the Berry phases are by finite differences on the k-point (¼, ¼, ¼), and in HSE06 on those four points.", "definitions": "Permittivities are relative and at fixed strain, stiffnesses are at fixed field, and piezoelectric constants are the proper ones. All are those of one domain, with no part from moving walls, hopping defects or a change of phase. Axis 3 is c, from a cation to the anion that it bonds along c, and the tensors are averaged about it. d33f = e33/C33 and e31f = e31 − e33·C13/C33 are a clamped film's, kt² = e33²/(e33² + ε₀·ε33·C33), and the sound speed is the longitudinal one at open circuit. The effective polar frequency is that at which one vibration with all the Born charges' strength would give the ions' part of the permittivity. The shifts are means along axis 3, for a field or a strain along it, and linearity is tested only there. Coordinations are Hoppe's effective ones.", "known_errors": ["Mean errors of r²SCAN+rVV10 against measurements at room temperature, with marks that were set beforehand: undoped wurtzites' stiffness, 5% on 15 values (mark 10%); undoped wurtzites' piezoelectric constants, 17% on 6 values (mark 20%); undoped wurtzites' static permittivity, 8% on 5 values (mark 15%); AlScN's stiffness, 5% on 14 values (mark 10%) and 8% on 6 changes with doping (mark 50%); AlScN's piezoelectric constants e, 10% on 11 values (mark 20%) and 22% on 2 changes with doping (mark 50%); AlScN's piezoelectric constants d, 13% on 7 values (mark 30%); d33 in wurtzite alloys other than AlScN, 57% on 4 values (mark 30%), which misses; their gain in d33, 37% on 6 changes with doping (mark 50%); AlN alloys' coupling, 36% on 7 values (mark 30%) and 65% on 2 changes with doping (mark 50%), which misses; AlN alloys' sound speed, 6% on 5 values (mark 7%) and 20% on 3 changes with doping (mark 50%); AlN alloys' static permittivity, 19% on 8 values (mark 20%); wurtzites' optical permittivity, 12% on 11 values (mark 10%) and 37% on 5 changes with doping (mark 50%), which misses.", "For AlN and its alloys alone, the sizes were off by these amounts: static permittivity −35 to +15% (9 values); constants e −13 to +24% (14 values); constants d −22 to +28% (9 values); coupling −4 to +94% (7 values); stiffness −16 to +14% (19 values); optical permittivity −6 to −3% (3 values).", "Most alloys' measured values are films' or resonators', and laboratories differ by up to about half, so that error may not all be the method's. Strained films, GaN's piezoelectric constants and hosts other than AlN, GaN and ZnO weren't checked against measurements.", "Against denser k-meshes, in three alloys, the semilocal permittivities, stiffnesses and e33 moved by 0.2% at most, and the shears' e by under 2%.", "In 8 polar cells VASP, along our DFT code's patterns of shifts, differed on average by 12.6% in the ions' part of ε33, 1.2% in e33 and 0.3% in C33.", "In 12 nitride alloys, the standard deviation between two or three quasi-random arrangements was 0 to 8% in e33, 1 to 12% in d33f and 0 to 5% in ε33."], "phases": {"wurtzite": {"static_permittivity_33": {"r²SCAN+rVV10": 13.92, "r²SCAN": 14.03, "PBEsol": 15.16, "LDA": 14.88, "HSE06": 13.64}, "static_permittivity_11": {"r²SCAN+rVV10": 10.78, "r²SCAN": 10.81, "PBEsol": 11.62, "LDA": 11.43, "HSE06": 10.57}, "optical_permittivity_33": {"r²SCAN+rVV10": 6.04, "r²SCAN": 6.02, "PBEsol": 6.75, "LDA": 6.72, "HSE06": 5.7}, "optical_permittivity_11": {"r²SCAN+rVV10": 5.57, "r²SCAN": 5.54, "PBEsol": 6.15, "LDA": 6.11, "HSE06": 5.29}, "e33_C_per_m2": {"r²SCAN+rVV10": 1.7, "r²SCAN": 1.62, "PBEsol": 1.79, "LDA": 1.89, "HSE06": 1.67}, "e31_C_per_m2": {"r²SCAN+rVV10": -0.55, "r²SCAN": -0.53, "PBEsol": -0.57, "LDA": -0.6, "HSE06": -0.54}, "e15_C_per_m2": {"r²SCAN+rVV10": -0.24, "r²SCAN": -0.23, "PBEsol": -0.25, "LDA": -0.27, "HSE06": -0.23}, "d33_pm_per_V": {"r²SCAN+rVV10": 10.3, "r²SCAN": 9.7, "PBEsol": 12.4, "LDA": 12.9, "HSE06": 10.1}, "d31_pm_per_V": {"r²SCAN+rVV10": -4.0, "r²SCAN": -3.8, "PBEsol": -4.8, "LDA": -4.9, "HSE06": -3.9}, "d15_pm_per_V": {"r²SCAN+rVV10": -2.8, "r²SCAN": -2.6, "PBEsol": -3.2, "LDA": -3.3, "HSE06": -2.7}, "d33f_pm_per_V": {"r²SCAN+rVV10": 6.8, "r²SCAN": 6.48, "PBEsol": 7.83, "LDA": 8.02, "HSE06": 6.67}, "e31f_C_per_m2": {"r²SCAN+rVV10": -1.3, "r²SCAN": -1.23, "PBEsol": -1.43, "LDA": -1.54, "HSE06": -1.27}, "thickness_coupling_kt2_percent": {"r²SCAN+rVV10": 8.6, "r²SCAN": 7.8, "PBEsol": 9.5, "LDA": 10.3, "HSE06": 8.4}, "C33_GPa": {"r²SCAN+rVV10": 249, "r²SCAN": 250, "PBEsol": 229, "LDA": 236, "HSE06": 250}, "C11_GPa": {"r²SCAN+rVV10": 285, "r²SCAN": 284, "PBEsol": 268, "LDA": 281, "HSE06": 286}, "C12_GPa": {"r²SCAN+rVV10": 140, "r²SCAN": 136, "PBEsol": 137, "LDA": 145, "HSE06": 138}, "C13_GPa": {"r²SCAN+rVV10": 110, "r²SCAN": 108, "PBEsol": 109, "LDA": 117, "HSE06": 110}, "C44_GPa": {"r²SCAN+rVV10": 86, "r²SCAN": 86, "PBEsol": 79, "LDA": 82, "HSE06": 87}, "sound_speed_along_c_km_per_s": {"r²SCAN+rVV10": 8.79, "r²SCAN": 8.78, "PBEsol": 8.46, "LDA": 8.53, "HSE06": 8.79}, "gap_eV": {"r²SCAN+rVV10": 2.11, "r²SCAN": 2.13, "PBEsol": 1.72, "LDA": 1.65, "HSE06": 2.71}, "lattice_constants_A": {"r²SCAN+rVV10": [3.322, 5.124], "r²SCAN": [3.326, 5.136], "PBEsol": [3.324, 5.116], "LDA": [3.298, 5.067], "HSE06": [3.323, 5.128]}, "what_explains_them_in_r²SCAN+rVV10": {"c_over_a": 1.543, "mean_u": 0.3933, "least_and_most_buckling_of_a_column_A": [0.04, 0.72], "volume_per_cation_site_A3": 24.48, "density_g_per_cm3": 3.531, "by_element": {"Al": {"coordination": 3.7, "bond_A": 1.913, "bader_charge_e": 2.48, "born_charge_11_33_e": [2.68, 2.69], "shift_against_N_pm_per_MV_per_cm": 0.27, "shift_against_N_pm_per_percent_of_strain": 0.9}, "Sc": {"coordination": 3.8, "bond_A": 2.117, "bader_charge_e": 1.86, "born_charge_11_33_e": [3.07, 3.5], "shift_against_N_pm_per_MV_per_cm": 0.48, "shift_against_N_pm_per_percent_of_strain": 1.7}, "N": {"coordination": 3.8, "bond_A": 1.95, "bader_charge_e": -2.3, "born_charge_11_33_e": [-2.88, -2.97]}, "As": {"coordination": 4.5, "bond_A": 2.452, "bader_charge_e": -1.99, "born_charge_11_33_e": [-2.04, -2.9], "shift_against_N_pm_per_MV_per_cm": 0.09, "shift_against_N_pm_per_percent_of_strain": 0.05}}, "largest_shear_stress_that_the_held_shape_leaves_GPa": 4.0, "vacancies'_and_guest_anions'_sites": [{"what": "As", "bonded_sites": ["Al", "Al", "Al", "Sc"]}, {"what": "As", "bonded_sites": ["Al", "Al", "Al", "Sc"]}, {"what": "As", "bonded_sites": ["Al", "Al", "Sc", "Sc"]}, {"what": "As", "bonded_sites": ["Al", "Sc", "Sc", "Sc"]}], "effective_polar_frequency_11_33_per_cm": [557, 471], "ions'_part_of_the_permittivity_33": {"linear": 7.88, "between fields of ±1 MV/cm": 7.84}, "with_the_ions_clamped": {"e33_C_per_m2": -0.54, "C33_GPa": 362}, "ions'_part_of_e33_C_per_m2": {"linear": 2.23, "between strains of ±0.5%": 2.24}}}}, "changes": {"from": "AlN with Sc on 33.3% of the cation sites, stress-free", "the wurtzite phase's static permittivity along c": {"r²SCAN+rVV10": 0.99, "r²SCAN": 1.14, "PBEsol": 1.25, "LDA": 1.12, "HSE06": 0.86, "methods_agree_on_the_sign": "yes"}, "the wurtzite phase's e33, in C/m²": {"r²SCAN+rVV10": -0.82, "r²SCAN": -0.79, "PBEsol": -0.9, "LDA": -0.96, "HSE06": -0.86, "methods_agree_on_the_sign": "yes"}, "the wurtzite phase's d33 with its plane clamped, in pm/V": {"r²SCAN+rVV10": -5.26, "r²SCAN": -4.84, "PBEsol": -6.69, "LDA": -7.27, "HSE06": -5.5, "methods_agree_on_the_sign": "yes"}, "the wurtzite phase's thickness coupling kt², in %": {"r²SCAN+rVV10": -12.4, "r²SCAN": -11.5, "PBEsol": -14.5, "LDA": -16.1, "HSE06": -13.0, "methods_agree_on_the_sign": "yes"}, "the wurtzite phase's C33, in GPa": {"r²SCAN+rVV10": 40, "r²SCAN": 37, "PBEsol": 44, "LDA": 49, "HSE06": 42, "methods_agree_on_the_sign": "yes"}}, "r²SCAN+rVV10_structure_of_the_wurtzite_phase": {"cell_A": [[9.965, 0.0, 0.0], [0.0, 11.506, 0.0], [0.0, 0.0, 10.249]], "fractional_positions": {"Al": "0.9940 0.0113 0.0050; 0.1595 0.2496 0.9941; 0.9964 0.1619 0.2500; 0.9912 0.0103 0.5032; 0.1162 0.2664 0.5159; 0.9892 0.1698 0.7578; 0.1532 0.4210 0.7596; 0.9911 0.6682 0.2584; 0.1278 0.9054 0.2509; 0.9850 0.5022 0.5122; 0.9855 0.6638 0.7579; 0.1259 0.9143 0.7645; 0.3321 0.1919 0.2268; 0.5093 0.4109 0.2550; 0.5438 0.2617 0.5138; 0.3382 0.4933 0.0028; 0.5124 0.7428 0.9970; 0.5456 0.8998 0.2609; 0.5447 0.7569 0.5201; 0.5438 0.8995 0.7579; 0.8318 0.2464 0.0022; 0.6707 0.1622 0.2575; 0.6807 0.0016 0.5057; 0.8318 0.2497 0.5075; 0.6790 0.1644 0.7531; 0.8323 0.4114 0.7534; 0.6639 0.4961 0.0026; 0.8389 0.9208 0.2638; 0.6805 0.5034 0.5100; 0.8307 0.7522 0.5071; 0.6844 0.6627 0.7581; 0.8384 0.9219 0.7500", "Sc": "0.1574 0.4155 0.2449; 0.9905 0.4965 0.9932; 0.1556 0.7537 0.9866; 0.1213 0.7664 0.5199; 0.3349 0.9998 0.9455; 0.5058 0.2539 0.9913; 0.3374 0.9650 0.4471; 0.3276 0.2009 0.7272; 0.5129 0.4275 0.7488; 0.3352 0.6707 0.2077; 0.3278 0.4584 0.4997; 0.3351 0.6710 0.7384; 0.6750 0.0009 0.0043; 0.8298 0.4084 0.2544; 0.8301 0.7577 0.0027; 0.6752 0.6599 0.2536", "N": "0.9890 0.0035 0.1927; 0.1550 0.2412 0.1806; 0.9851 0.1689 0.4418; 0.1298 0.4163 0.4486; 0.9908 0.0084 0.6911; 0.1294 0.2662 0.6989; 0.9948 0.1714 0.9439; 0.1747 0.4138 0.9485; 0.9888 0.5127 0.1947; 0.1411 0.7504 0.1939; 0.9757 0.6580 0.4477; 0.1321 0.9245 0.4326; 0.9923 0.5025 0.7070; 0.1408 0.7528 0.7254; 0.9866 0.6640 0.9383; 0.1425 0.9298 0.9429; 0.5107 0.2504 0.1981; 0.5321 0.4151 0.4478; 0.5313 0.2545 0.6986; 0.3221 0.1816 0.9330; 0.5011 0.4284 0.9476; 0.3458 0.4850 0.1959; 0.5202 0.7547 0.1820; 0.5435 0.9043 0.4443; 0.3184 0.4862 0.6999; 0.5343 0.7455 0.7018; 0.3432 0.6608 0.9675; 0.5211 0.8971 0.9365; 0.6824 0.0009 0.2101; 0.8328 0.2345 0.1899; 0.6792 0.1644 0.4475; 0.8320 0.4124 0.4614; 0.6806 0.0013 0.6950; 0.8332 0.2489 0.6946; 0.6797 0.1681 0.9363; 0.8155 0.4046 0.9425; 0.6596 0.4895 0.1877; 0.8418 0.7628 0.2075; 0.6815 0.6631 0.4584; 0.8390 0.9177 0.4528; 0.6903 0.5088 0.6947; 0.8366 0.7562 0.6989; 0.6658 0.6543 0.9448; 0.8476 0.9276 0.9341", "As": "0.3414 0.9881 0.1937; 0.3286 0.1942 0.4578; 0.3368 0.9804 0.6916; 0.3381 0.6788 0.4599"}}, "run_times": ["one phase's search with PET-MAD, and its r²SCAN+rVV10 relaxations in our DFT code, 2 runs (96 atoms): 878 to 1,673 s each on 8 vCPUs (Intel Xeon).", "r²SCAN+rVV10 relaxations and responses to fields and strains, for 1 phase, in our DFT code (96 atoms): 2,160 s on 16 vCPUs (AMD EPYC).", "the phases relaxed again in r²SCAN, in our DFT code, with steps from PET-MAD (96 atoms): 132 s on 8 vCPUs (Intel Xeon).", "r²SCAN relaxations and responses to fields and strains, for 1 phase, in our DFT code (96 atoms): 1,805 s on 16 vCPUs (Intel Xeon).", "the phases relaxed again in PBEsol, in our DFT code, with steps from PET-MAD (96 atoms): 284 s on 8 vCPUs (Intel Xeon).", "PBEsol relaxations and responses to fields and strains, for 1 phase, in our DFT code (96 atoms): 2,249 s on 16 vCPUs (Intel Xeon).", "the phases relaxed again in LDA, in our DFT code, with steps from PET-MAD (96 atoms): 81 s on 8 vCPUs (Intel Xeon).", "LDA relaxations and responses to fields and strains, for 1 phase, in our DFT code (96 atoms): 547 s on 16 vCPUs (AMD EPYC).", "HSE06 relaxations and responses to fields and strains, for 1 phase, in our DFT code (96 atoms): 9,458 s on 16 vCPUs (Intel Xeon)."]}